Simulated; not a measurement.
{"formula": "Nb2Co", "space_group": "I4/mcm", "property": "optical response and colour of a metal", "method": {"name": "r²SCAN", "program": "dft", "known_error": "In our tests on 21 metals, its reflectance near 633 nm missed the measured one by 4 percentage points in the median, but by 19 to 28 in copper, TiN and AuAl₂, and in an earlier test by 38 in VN."}, "notes": ["The spectrum is that of independent particles, without local fields or spin–orbit coupling. The free electrons' damping isn't calculated, but taken as 0.1 eV. The transitions between bands are smeared by 0.1 eV, and their lifetimes, which would smooth peaks and dips, are left out.", "A reflectance is a flat surface's at normal incidence, and the colour is that of its mirror reflection in daylight. They and ε are means over polarisations. The film is free-standing and has that mean ε, and the sunlight is AM1.5G. The sphere is far smaller than the wavelength, and a value for a range is a mean over photon energy.", "The lowest plasmon is taken as the first energy at which ε₁ rises through zero with an ε₂ under 2, or under 5 if that zero is sharp. The strongest peak of energy loss can lie far higher. Over 8 eV ε₁ often grazes zero, so the plasmon can be many eV wide, and another zero could have counted. Its energy hasn't been tested against measurement."], "values": {"unscreened_plasma_energy_of_free_electrons_eV": 3.67, "polarisation_of_plasmon_and_onset": "none, as they are those of the mean ε", "lowest_plasmon_eV": 10.33, "interband_onset_eV": null, "reflectance_percent": {"450 nm": 59, "550 nm": 61, "633 nm": 65, "650 nm": 65}, "permittivity_at_633_nm": {"ε1": -5.7, "ε2": 33}, "interband_ε2": {"0.5 eV": 119, "0.75 eV": 75, "1 eV": 56, "1.25 eV": 48, "1.5 eV": 47, "2 eV": 32, "3 eV": 23, "5 eV": 13}, "plasmonic_quality_−ε1/ε2_at_633_nm": 0.17, "colour_CIELAB": {"L*": 83, "a*": 3, "b*": 2, "C*": 3}, "sunlight_absorbed_by_an_opaque_piece_percent": 35, "daylight_through_a_10_nm_film_percent": 15, "width_of_hyperbolic_range_eV": 0.0, "absorption_of_a_small_sphere_in_water_um2_per_um3": {"400 to 700 nm": 10, "700 to 1350 nm": 3.1}, "mean_interband_ε2_from_800_to_2500_nm": 64}, "structure": {"cell": {"a": 6.078, "c": 5.002}, "sites": [["Nb", "8h", 0.1603, 0.6603, 0], ["Co", "4a", 0, 0, 0.25]], "relaxed_in": "r²SCAN", "starting_structure": "a calculated one, made by putting other elements into a structure from the Materials Project or the Crystallography Open Database and relaxing it with the learned potential PET-OMat"}, "ground_state": {"method": "r²SCAN", "program": "dft", "energy_above_hull_meV_per_atom": 0, "magnetic_order": "none"}, "notes_on_the_results": {"notes": ["The mean ε₁ first rises through zero at 1.20 eV, but with an ε₂ of 49 that is too damped to count as a plasmon. The lowest zero that is sharp, or has little loss, is the plasmon at 10.33 eV.", "The mean ε₂ of the transitions between bands is already over 1 at 0.3 eV, the lowest energy that is looked at, so no onset is given. A clear window, in which it stays under 1 just above the plasmon, is looked for only where the plasmon lies under 5 eV.", "The absorption of a small sphere of it in water has no strong, clear peak between 0.5 and 5 eV, but rises to 39 μm² per μm³ by 5 eV. The sphere's plasmon needs ε₁ near −3.5 and a small ε₂.", "From 0.94 eV to 1.29 eV, ε₁ is negative for one polarisation and positive for another, and that is the widest of several such stretches. But to count as hyperbolic it has to be larger in size than ε₂ in both, and no such range is 0.05 eV wide. Within that stretch it comes nearest at 1.08 eV, where ε is −6.9 + 55i across c and 6.8 + 51i along c."]}, "run_times": {"this_property": ["r²SCAN single point with independent-particle optics (6 atoms, 9×9×9 k-mesh, 59 empty bands): 2.6 min on 4 vCPUs (AMD EPYC)."]}}